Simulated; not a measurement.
{"material": "amorphous SiO₂/largely crystalline HfO₂ with an oxide layer of 75% P and 25% Nd", "family": "dipole layers between amorphous silica and largely crystalline hafnia", "design": {"dopant": "P", "codopant": "Nd", "share": 25}, "added_cations_1e14_per_cm2": {"Nd": 1.81, "P": 5.44}, "method": "Learned potentials made this structure. NEP89 quenched the two films, and PET-MAD relaxed them, and then, with every mass set to 25 u, melted the middle of the stack at 5000 K, held it at 3200 K for 4.5 ps, cooled it to 1400 K in 9 ps and then to 100 K, and relaxed it. r²SCAN in our DFT code at 500 eV (PAW, Γ point, dipole correction) then relaxed it for up to 12 steps, towards 0.12 eV/Å. Atoms tagged 0 stayed where the potentials put them, and those tagged 2 moved as one body. The undoped stacks' and crystalline oxides' values were calculated beforehand in our DFT code, with the same PAW files. A threshold shift is the vacuum step of a blank, which is the same stack with a layer of HfO₂, less this stack's. The learned potential is poor for open 4f shells, so it melted La in place of Nd, and only the DFT relaxation tells the two apart. There Nd is trivalent, with its 4f electrons held in the core, so their levels are left out of the gap. In trials with P alone, no chain of bonds joined the silica to the hafnia in 3 of 16 cells. The shift of such a cell is that of two separate faces with the oxide between them, and not of a bonded gate stack.", "check_against_measurements": "This method missed its check: for six elements, differences between mean shifts were 0.32 V off, where 0.25 was allowed and predicting no change gives 0.44. That supports a large change's direction, and not its size. The other quantities are unchecked. No measured shift was compared for Nd. No measured shift was compared for P.", "limits": "There is no silicon channel, gate metal or fixed charge, and the layer was put at the interface by hand. The potentials have no explicit long-range electrostatics. PET-MAD's energies favour large dipoles more than r²SCAN's do, so it probably exaggerates differences between layers. The slab's free faces can set its gap. The melt's height is fixed by an assumed volume for each oxide, which the added thickness mostly repeats.", "note": "This is one small glass. Its step scatters from glass to glass by 0.6 to 1.2 V, depending on the layer, so only the mean of many is a prediction. A state's shares are as our DFT code divides it among the atoms, and another division would give other shares.", "caution": "Some of these results are doubtful; see the notes after them.", "zero_of_the_shifts": "The blank only adds HfO₂ to HfO₂, which should shift nothing, yet its vacuum step lies 0.26 ± 0.05 V from that of the stack with no layer, for an unknown cause. So the zero of these shifts is unsure by about that much, and those from the blank were mostly more negative than the measured ones.", "threshold_shift_of_all_cells_V": {"mean": -0.706, "standard_error": 0.099, "cells": 126, "mean_from_the_stack_with_no_layer": -0.432}, "r2SCAN": {"vacuum_step_hafnia_less_silica_eV": -1.765, "slab_gap_eV": 4.444, "highest_filled_state_shares": {"Si": 0.0, "O": 0.94, "Hf": 0.05, "P": 0.01, "Nd": 0.0}, "lowest_empty_state_shares": {"Si": 0.0, "O": 0.39, "Hf": 0.61, "P": 0.0, "Nd": 0.0}, "threshold_shift_V": -0.167, "largest_force_left_eV_per_angstrom": 0.47, "dopants": {"Nd": {"effective_coordination_number": 5.24, "oxygen_bond_angstrom": 2.376, "share_of_its_oxygens_on_Si": 0.27, "share_of_its_oxygens_on_Hf": 0.64}, "P": {"effective_coordination_number": 3.92, "oxygen_bond_angstrom": 1.536, "share_of_its_oxygens_on_Si": 0.13, "share_of_its_oxygens_on_Hf": 0.7}}, "Si_O_Si_bridges": 45, "oxygens_on_one_Si": 6, "O_O_bonds": 0}, "structure_from_the_learned_potentials": {"cell_angstrom": [10.5, 10.5, 30.0], "elements": "Si O O O O Si Si O O O Si O Si O O Si Si O Si Si O O O O O O O Si O O Si O O O O O O O Si O Si Si O O Si O Si O O O O Si O O O O Si O O O Si O O Si O O Si O O Si Si Si O Hf Hf O O O O O O O O Hf O Hf O O O O O Hf O Hf O Hf O O O O O Hf Hf O O Hf Hf O O O O O Hf Hf O O O O Hf Hf O O O O Hf Hf O O O O Hf Hf O O Hf Hf O Hf Hf O O O Hf O O P O O O P O Nd P O O O O O O P O P P O O O Nd O O O", "tags": "00000101101101110010101010110010110000110110010101101101111000011010010022122212111111222121212112212111221211122211112212211211122222211221221111111111111111111111111111", "positions_angstrom": [[2.89, 8.423, 5.78], [7.888, 6.806, 6.128], [8.286, 2.009, 7.107], [9.665, 8.575, 5.632], [4.387, 8.602, 5.205], [0.185, 1.617, 14.467], [6.776, 9.222, 8.662], [4.154, 3.487, 9.794], [0.651, 5.106, 12.956], [8.072, 8.752, 7.798], [9.19, 0.23, 12.35], [10.334, 5.954, 10.568], [1.938, 3.24, 6.847], [9.255, 9.121, 12.333], [8.635, 5.494, 13.209], [9.235, 5.019, 9.812], [1.843, 8.073, 8.321], [3.144, 2.26, 6.368], [7.368, 5.57, 12.154], [1.388, 6.0, 6.322], [5.899, 1.878, 10.574], [4.971, 0.527, 5.615], [7.741, 0.886, 12.062], [1.742, 9.541, 5.423], [9.744, 3.458, 9.927], [8.966, 5.626, 8.317], [7.861, 5.155, 10.679], [9.942, 4.664, 13.933], [0.643, 9.047, 7.78], [0.4, 2.81, 6.543], [0.068, 2.024, 10.07], [2.182, 4.626, 6.084], [4.21, 7.753, 11.422], [10.058, 3.048, 13.959], [7.006, 9.18, 5.37], [5.868, 2.868, 6.059], [1.496, 6.551, 7.853], [10.315, 5.756, 6.024], [2.679, 8.255, 11.382], [6.263, 8.058, 9.69], [8.16, 8.385, 6.203], [6.64, 0.5, 10.979], [0.636, 1.553, 15.974], [10.125, 0.452, 6.152], [8.85, 5.644, 6.693], [1.622, 2.338, 10.53], [0.329, 9.528, 6.242], [2.174, 8.392, 9.852], [4.987, 1.571, 8.119], [1.226, 0.796, 19.903], [1.687, 7.178, 12.047], [9.874, 1.693, 7.124], [9.565, 0.551, 13.928], [3.498, 10.354, 14.436], [2.157, 7.042, 5.345], [7.224, 10.489, 9.544], [5.774, 8.134, 11.237], [2.196, 4.914, 10.706], [10.106, 1.006, 11.24], [5.635, 9.435, 7.535], [4.702, 1.822, 6.526], [6.578, 3.609, 8.421], [3.113, 8.473, 7.397], [1.113, 5.739, 11.556], [6.544, 0.209, 14.671], [1.97, 3.516, 8.432], [2.541, 3.552, 9.926], [10.328, 1.296, 8.609], [8.047, 4.34, 6.229], [5.444, 2.674, 9.236], [7.188, 3.207, 6.951], [5.518, 9.542, 5.921], [3.487, 2.179, 22.968], [10.487, 0.709, 24.361], [3.237, 4.571, 20.619], [6.983, 2.179, 22.972], [5.232, 4.666, 24.737], [5.238, 7.107, 24.788], [3.177, 3.945, 18.77], [5.239, 9.916, 24.734], [8.546, 0.496, 19.662], [3.58, 1.402, 19.035], [8.803, 8.97, 21.309], [1.988, 7.633, 19.441], [0.112, 4.251, 18.631], [10.426, 4.72, 20.558], [10.484, 4.707, 22.78], [10.481, 7.43, 22.975], [10.492, 9.958, 22.776], [6.285, 6.0, 20.589], [1.74, 9.913, 24.731], [4.724, 2.752, 18.074], [3.484, 4.707, 22.782], [3.453, 0.044, 20.411], [10.485, 2.181, 22.974], [4.824, 1.269, 15.195], [1.746, 8.96, 21.068], [3.485, 7.428, 22.978], [8.733, 4.666, 24.736], [6.074, 1.807, 16.766], [6.989, 7.426, 22.969], [7.761, 1.514, 17.925], [6.992, 4.086, 20.435], [8.804, 3.526, 21.134], [1.739, 1.855, 24.784], [3.488, 0.709, 24.359], [4.298, 8.05, 17.302], [8.731, 7.111, 24.795], [3.575, 2.176, 16.465], [5.566, 7.395, 18.646], [9.371, 6.495, 20.229], [3.491, 9.953, 22.777], [6.985, 5.96, 24.364], [8.733, 3.296, 23.263], [5.03, 3.633, 21.069], [10.474, 8.486, 19.224], [7.892, 8.313, 19.136], [10.0, 5.33, 15.386], [6.984, 0.711, 24.363], [8.735, 8.546, 23.26], [5.521, 8.311, 20.994], [1.733, 4.663, 24.736], [8.739, 9.919, 24.728], [3.877, 6.59, 20.237], [9.05, 4.799, 17.285], [1.734, 8.544, 23.26], [5.407, 0.285, 20.602], [5.465, 9.495, 16.438], [6.31, 4.433, 12.66], [5.233, 1.859, 24.79], [5.234, 3.298, 23.262], [5.238, 8.544, 23.261], [1.729, 7.105, 24.79], [6.986, 9.956, 22.779], [10.48, 5.959, 24.366], [7.134, 9.792, 20.562], [3.484, 9.086, 19.045], [1.736, 3.297, 23.26], [3.482, 5.958, 24.367], [1.608, 3.498, 21.124], [8.733, 1.859, 24.79], [6.986, 4.704, 22.781], [10.45, 10.04, 20.665], [6.509, 2.512, 19.18], [7.562, 8.459, 15.202], [2.174, 10.165, 13.691], [7.358, 5.415, 16.12], [5.365, 4.491, 14.974], [5.352, 4.624, 17.422], [5.018, 4.064, 13.48], [8.947, 2.774, 17.137], [9.626, 8.034, 14.239], [5.855, 5.347, 16.197], [7.831, 10.272, 16.852], [5.836, 9.724, 11.623], [1.564, 5.975, 20.428], [5.047, 2.523, 13.655], [3.79, 4.658, 12.976], [1.519, 1.078, 13.539], [6.897, 9.701, 15.765], [5.142, 6.698, 16.055], [9.174, 7.501, 19.081], [5.352, 7.053, 20.122], [6.675, 7.06, 12.112], [2.506, 9.666, 12.223], [2.514, 7.278, 17.565], [1.44, 2.297, 18.009], [7.857, 4.777, 18.827], [1.258, 9.164, 14.36], [9.416, 6.858, 17.723]]}, "structure_after_r2SCAN": {"cell_angstrom": [10.5, 10.5, 30.0], "elements": "Si O O O O Si Si O O O Si O Si O O Si Si O Si Si O O O O O O O Si O O Si O O O O O O O Si O Si Si O O Si O Si O O O O Si O O O O Si O O O Si O O Si O O Si O O Si Si Si O Hf Hf O O O O O O O O Hf O Hf O O O O O Hf O Hf O Hf O O O O O Hf Hf O O Hf Hf O O O O O Hf Hf O O O O Hf Hf O O O O Hf Hf O O O O Hf Hf O O Hf Hf O Hf Hf O O O Hf O O P O O O P O Nd P O O O O O O P O P P O O O Nd O O O", "tags": "00000101101101110010101010110010110000110110010101101101111000011010010022122212111111222121212112212111221211122211112212211211122222211221221111111111111111111111111111", "positions_angstrom": [[2.89, 8.423, 5.78], [7.888, 6.806, 6.128], [8.286, 2.009, 7.107], [9.665, 8.575, 5.632], [4.387, 8.602, 5.205], [0.058, 1.718, 14.507], [6.776, 9.222, 8.662], [4.173, 3.529, 9.776], [0.627, 4.946, 12.693], [8.072, 8.752, 7.798], [9.228, 0.265, 12.274], [10.318, 6.03, 10.485], [1.938, 3.24, 6.847], [9.257, 9.168, 12.301], [8.495, 5.346, 13.021], [9.238, 5.035, 9.79], [1.843, 8.073, 8.321], [3.144, 2.26, 6.368], [7.257, 5.578, 11.989], [1.388, 6.0, 6.322], [5.869, 1.887, 10.567], [4.971, 0.527, 5.615], [7.828, 0.975, 11.92], [1.742, 9.541, 5.423], [9.762, 3.482, 9.934], [8.966, 5.626, 8.317], [7.806, 5.188, 10.54], [9.894, 4.765, 13.701], [0.643, 9.047, 7.78], [0.4, 2.81, 6.543], [0.109, 2.058, 10.056], [2.182, 4.626, 6.084], [4.178, 7.89, 11.446], [10.033, 3.18, 14.021], [7.006, 9.18, 5.37], [5.868, 2.868, 6.059], [1.496, 6.551, 7.853], [10.315, 5.756, 6.024], [2.628, 8.306, 11.408], [6.226, 8.086, 9.689], [8.16, 8.385, 6.203], [6.665, 0.538, 10.943], [0.34, 1.672, 16.056], [10.125, 0.452, 6.152], [8.85, 5.644, 6.693], [1.653, 2.415, 10.545], [0.329, 9.528, 6.242], [2.16, 8.441, 9.86], [4.987, 1.571, 8.119], [1.04, 1.539, 19.381], [1.642, 7.204, 12.028], [9.874, 1.693, 7.124], [9.512, 0.66, 13.854], [3.276, 10.235, 14.705], [2.157, 7.042, 5.345], [7.215, 10.509, 9.508], [5.753, 8.2, 11.236], [2.231, 5.035, 10.558], [10.221, 1.019, 11.23], [5.635, 9.435, 7.535], [4.702, 1.822, 6.526], [6.578, 3.609, 8.421], [3.113, 8.473, 7.397], [1.119, 5.791, 11.432], [6.291, 0.879, 14.184], [1.97, 3.516, 8.432], [2.566, 3.609, 9.902], [10.328, 1.296, 8.609], [8.047, 4.34, 6.229], [5.443, 2.684, 9.227], [7.188, 3.207, 6.951], [5.518, 9.542, 5.921], [3.251, 2.949, 22.283], [10.25, 1.478, 23.676], [2.983, 5.394, 19.946], [6.746, 2.948, 22.287], [4.996, 5.436, 24.052], [5.002, 7.877, 24.103], [2.979, 4.78, 18.098], [5.002, 10.685, 24.049], [8.386, 1.241, 19.06], [3.369, 2.334, 18.751], [8.573, 9.666, 20.617], [1.747, 8.401, 18.746], [-0.066, 4.916, 18.015], [10.179, 5.514, 19.9], [10.248, 5.476, 22.095], [10.245, 8.2, 22.29], [10.256, 10.727, 22.091], [6.017, 6.804, 19.828], [1.503, 10.682, 24.046], [4.549, 3.515, 17.642], [3.248, 5.477, 22.097], [3.243, 0.721, 19.797], [10.248, 2.951, 22.289], [4.501, 1.652, 14.999], [1.512, 9.683, 20.403], [3.249, 8.197, 22.293], [8.496, 5.436, 24.051], [5.793, 2.438, 16.337], [6.753, 8.196, 22.284], [7.58, 2.258, 17.346], [6.769, 4.902, 19.834], [8.586, 4.304, 20.501], [1.503, 2.624, 24.099], [3.251, 1.478, 23.674], [3.934, 8.806, 16.466], [8.495, 7.88, 24.11], [3.295, 2.71, 16.163], [5.235, 8.24, 17.91], [9.25, 7.333, 19.441], [3.255, 10.722, 22.092], [6.749, 6.73, 23.68], [8.497, 4.066, 22.578], [4.791, 4.444, 20.365], [10.266, 9.338, 18.449], [7.691, 9.085, 18.372], [9.99, 5.818, 14.95], [6.748, 1.48, 23.678], [8.498, 9.316, 22.575], [5.25, 9.076, 20.3], [1.496, 5.432, 24.051], [8.503, 10.689, 24.043], [3.603, 7.402, 19.541], [8.896, 5.492, 16.754], [1.498, 9.313, 22.575], [5.219, 0.99, 19.884], [5.376, 10.273, 16.07], [6.049, 4.536, 12.338], [4.996, 2.629, 24.105], [4.998, 4.068, 22.578], [5.002, 9.314, 22.576], [1.492, 7.874, 24.105], [6.749, 10.726, 22.094], [10.244, 6.728, 23.681], [6.922, 10.506, 19.861], [3.168, 9.91, 18.265], [1.5, 4.066, 22.575], [3.246, 6.728, 23.682], [1.366, 4.286, 20.426], [8.497, 2.629, 24.105], [6.75, 5.474, 22.096], [10.199, 10.804, 19.994], [6.386, 3.285, 18.63], [7.313, 9.115, 14.785], [1.993, 10.136, 13.8], [7.209, 6.3, 15.615], [5.396, 4.914, 14.683], [5.314, 5.4, 17.046], [4.787, 4.466, 13.272], [8.584, 3.57, 16.431], [9.35, 8.167, 14.312], [5.715, 6.051, 15.739], [7.732, 11.053, 16.266], [5.887, 9.776, 11.634], [1.322, 6.758, 19.785], [4.538, 2.963, 13.489], [3.654, 5.287, 12.878], [1.496, 1.116, 13.715], [6.749, 10.417, 15.276], [4.847, 7.285, 15.432], [9.005, 8.331, 18.305], [5.074, 7.856, 19.366], [6.654, 7.103, 12.074], [2.436, 9.682, 12.357], [2.246, 7.939, 16.907], [1.346, 3.021, 17.642], [7.782, 5.584, 18.318], [1.005, 9.175, 14.379], [9.262, 7.679, 16.933]]}, "notes_on_the_results": {"known_limit": "Where our DFT code holds a lanthanide's 4f shell in the core, it uses pslibrary's PAW files with an added f projector. That projector was set by agreement with VASP, so a repeat in VASP isn't wholly independent. "}, "run_times": ["melt and quench of 2 cells with the learned potential PET-MAD, 64 runs (170 atoms): 2,519 to 5,143 s each on 4 vCPUs (AMD EPYC, Intel Xeon).", "r²SCAN relaxation in our DFT code, 127 runs (170 atoms): 147 to 1,183 s each on 16 vCPUs (AMD EPYC, Intel Xeon).", "HSE06 single point in our DFT code, 4 runs (170 atoms): 701 to 963 s each on 16 vCPUs (Intel Xeon).", "r²SCAN relaxation in our DFT code (170 atoms): 905 s on 16 vCPUs (Intel Xeon)."]}